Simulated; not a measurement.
{"formula": "LiIrAg2H6", "space_group": "P-3m1", "property": "band gap", "method": {"name": "HSE06, without phonons or spin–orbit coupling, but for the values that name the coupling", "program": "dft", "known_error": "In our tests on nine compounds of Pd, Pt or Ir without moments, none an oxide, fluoride or chloride, HSE06 missed the measured gap by 0.3 eV on average, either way."}, "notes": ["In our tests on eight semiconductors of Ru or Ir, HSE06's gaps were 0.3 eV wider than measured on average, and r²SCAN's were the nearer in six.", "The change that spin–orbit coupling makes to the gap is from HSE06 made self-consistent with it."], "structure": {"cell": {"a": 5.196, "c": 5.23}, "sites": [["Li", "1a", 0, 0, 0], ["Ir", "1b", 0, 0, 0.5], ["Ag", "2d", "1/3", "2/3", 0.4626], ["H", "6i", 0.1423, 0.8577, 0.2918]], "relaxed_in": "r²SCAN", "starting_structure": "a calculated one from the Alexandria database"}, "values": {"band_gap_eV": 2.48, "gap_type": "indirect", "valence_top_at": "A", "conduction_bottom_at": "L", "least_direct_gap_eV": 3.91, "least_direct_gap_at": "L", "band_gap_with_spin_orbit_eV": 2.47, "least_direct_gap_with_spin_orbit_eV": 3.71}, "ground_state": {"method": "r²SCAN", "program": "dft", "energy_above_hull_meV_per_atom": 74, "band_gap_eV": 1.72, "band_gap_with_spin_orbit_eV": 1.71, "magnetic_order": "none"}, "run_times": {"this_property": ["HSE06 single point with band energies (10 atoms, 5×5×5 k-mesh, bands at 2 k-points): 12 s on 16 vCPUs (Intel Xeon).", "HSE06 single point (10 atoms, 48 k-points): 6 s on 16 vCPUs (Intel Xeon).", "HSE06+SOC single point (10 atoms, 48 k-points): 37 s on 16 vCPUs (Intel Xeon).", "Together these used 15 vCPU-minutes."]}}